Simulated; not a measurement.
{"formula": "C6H12K2MnN8O16", "space_group": "P-1", "property": "dielectric response", "method": {"name": "r²SCAN+U+rVV10 (U = 1.7 eV on Mn) finite displacements for the vibrations and the Born charges, by forces and Berry phases, and HSE06 perturbation theory for the electronic permittivity, at 0 K, in its magnetic order", "program": "dft", "known_error": "In our tests of this method on magnetic insulators in which HSE06 gave a value, most of them with a U, the electronic permittivity was typically 5% from the measured one (12 crystals, whose mean errors reached 10%), and the static one typically 7% (15, many measured at room temperature, whose mean errors reached 21%), but no tested crystal was molecular or hydrogen-bonded."}, "notes": ["Perturbation theory here doesn't take r²SCAN with spin, so the electronic permittivity is HSE06's, on the same structure.", "Harmonic stretches of bonds to H lie several per cent above the real ones.", "Any group that turns in the real crystal, and would add to the static permittivity, is held here in one orientation.", "The indices and the reflectance, at normal incidence, hold well below the gap and above the vibrations, and the polarisability is by Clausius and Mossotti's relation. A single permittivity is a mean over directions, and the single index and the reflectance follow from the mean electronic permittivity. The principal indices are listed lowest first, and the birefringence is their spread.", "Tensors have x along a and y in the plane of a and b, and a Born tensor is that of the atom at its site's listed position, with a row for each direction of the field. An element's sites are numbered in the structure's order.", "The listed frequencies are harmonic, at Γ and transverse, with each degenerate set given once. Stability away from Γ wasn't calculated.", "The remaining notes are on the crystal's structure and ground state.", "In our tests on oxides of divalent Mn or Ni, the gap in r²SCAN with a U was mostly too narrow, by up to 1.8 eV.", "r²SCAN+U+rVV10 can choose the wrong magnetic order, or give one to a crystal that really has none."], "caution": "Some of these results are doubtful; see the notes after them.", "values": {"static_permittivity": 5.24, "electronic_permittivity": 2.76, "ionic_permittivity": 2.47, "refractive_index": 1.66, "principal_refractive_indices": [1.432, 1.695, 1.835], "birefringence": 0.403, "reflectance_below_the_gap": 0.062, "electronic_polarisability_Å3_per_formula_unit": 40.7, "static_permittivity_tensor": [[4.64, 0.09, -1.25], [0.09, 5.64, 0.02], [-1.25, 0.02, 5.43]], "electronic_permittivity_tensor": [[2.57, -0.08, -0.64], [-0.08, 2.88, 0.03], [-0.64, 0.03, 2.84]], "born_charges_e": [{"site": "K", "mean": 1.35, "tensor": [[1.28, 0.01, -0.26], [-0.06, 1.19, -0.01], [-0.17, -0.04, 1.59]]}, {"site": "Mn", "mean": 2.3, "tensor": [[2.3, -0.25, 0.6], [-0.69, 3.36, -0.03], [0.08, 0.36, 1.22]]}, {"site": "C1", "mean": -0.66, "tensor": [[-0.53, 0.18, 0.84], [0, -0.37, 0.07], [0.76, -0.19, -1.08]]}, {"site": "C2", "mean": 1.23, "tensor": [[0.55, -0.03, -0.38], [-0.09, 2.28, -0.03], [-0.38, -0.2, 0.87]]}, {"site": "C3", "mean": -0.68, "tensor": [[-0.55, -0.17, 0.81], [0.23, -0.64, -0.43], [0.74, 0.17, -0.87]]}, {"site": "O1", "mean": -1.16, "tensor": [[-0.62, 0.63, 0.17], [0.3, -2.01, -0.11], [0.17, -0.68, -0.83]]}, {"site": "O2", "mean": -1.19, "tensor": [[-0.81, -0.4, 0.68], [-0.41, -1.15, 0.5], [0.64, 0.78, -1.61]]}, {"site": "O3", "mean": -1.35, "tensor": [[-1.33, -0.11, -0.3], [-0.03, -1.84, 0.18], [-0.11, 0.25, -0.9]]}, {"site": "O4", "mean": -1.06, "tensor": [[-0.75, -0.06, 0.18], [-0.02, -1.06, 0.13], [0.08, 0.06, -1.35]]}, {"site": "O5", "mean": -1.41, "tensor": [[-0.8, -0.03, 0.12], [0.09, -2.7, 0.18], [0.18, 0.24, -0.72]]}, {"site": "O6", "mean": -1.14, "tensor": [[-0.85, 0.71, 0.67], [0.44, -1.32, -0.53], [0.52, -0.82, -1.26]]}, {"site": "O7", "mean": -1.01, "tensor": [[-0.91, -0.65, 0.51], [-0.24, -1.13, 0.24], [0.5, 0.75, -1.0]]}, {"site": "O8", "mean": -1.29, "tensor": [[-1.03, 0.17, 0.03], [0.08, -1.81, -0.01], [0.02, -0.04, -1.03]]}, {"site": "N1", "mean": 2.05, "tensor": [[1.35, -0.35, -1.46], [0.08, 2.34, 0.19], [-1.36, 0.27, 2.46]]}, {"site": "N2", "mean": -0.49, "tensor": [[-0.55, -0.66, 0.24], [-0.48, -0.25, 0.67], [0.39, 0.79, -0.68]]}, {"site": "N3", "mean": -0.23, "tensor": [[-0.11, 0.78, -0.13], [0.46, -0.68, -0.72], [-0.2, -1.02, 0.09]]}, {"site": "N4", "mean": 2.03, "tensor": [[1.7, 0, -1.77], [-0.2, 1.91, 0.37], [-1.62, 0.05, 2.48]]}, {"site": "H1", "mean": 0.75, "tensor": [[0.44, 0.46, -0.14], [0.38, 1.38, -0.52], [-0.2, -0.49, 0.42]]}, {"site": "H2", "mean": 0.7, "tensor": [[0.92, -0.54, 0.25], [-0.54, 0.81, -0.14], [0.24, -0.16, 0.38]]}, {"site": "H3", "mean": 0.48, "tensor": [[0.28, 0.03, 0.01], [-0.04, 0.5, -0.16], [0.11, -0.11, 0.67]]}, {"site": "H4", "mean": 0.62, "tensor": [[0.35, 0.04, -0.31], [0.06, 0.43, -0.03], [-0.26, -0.01, 1.08]]}, {"site": "H5", "mean": 0.57, "tensor": [[0.57, 0.32, -0.02], [0.41, 0.8, -0.15], [-0.07, -0.13, 0.33]]}, {"site": "H6", "mean": 0.74, "tensor": [[0.24, -0.21, -0.03], [-0.09, 1.63, 0.33], [-0.02, 0.37, 0.35]]}], "infrared_active_frequencies_cm-1": [68, 71, 76, 92, 99, 113, 127, 133, 142, 151, 156, 164, 176, 182, 198, 205, 218, 235, 243, 260, 281, 301, 322, 353, 375, 409, 429, 442, 483, 513, 542, 610, 667, 679, 695, 718, 731, 750, 754, 773, 820, 844, 864, 872, 950, 973, 1001, 1231, 1282, 1309, 1322, 1338, 1404, 1409, 1472, 1476, 1587, 1617, 1633, 1696, 3038, 3108, 3217, 3493, 3606, 3741], "permittivity_that_each_adds": [0.25, 0.13, 0.2, 0.03, 0.05, 0.05, 0.03, 0.05, 0.05, 0.13, 0.03, 0.1, 0.02, 0.02, 0.06, 0.11, 0.08, 0.28, 0.07, 0.01, 0.0, 0.03, 0.02, 0.01, 0.02, 0.03, 0.03, 0.06, 0.07, 0.0, 0.0, 0.01, 0.0, 0.03, 0.0, 0.0, 0.02, 0.0, 0.0, 0.0, 0.03, 0.0, 0.02, 0.01, 0.02, 0.01, 0.03, 0.0, 0.02, 0.01, 0.03, 0.02, 0.01, 0.01, 0.02, 0.03, 0.03, 0.01, 0.0, 0.0, 0.03, 0.03, 0.01, 0.01, 0.01, 0.0], "other_optical_frequencies_cm-1": [54, 68, 78, 86, 97, 107, 115, 124, 135, 140, 154, 163, 173, 179, 184, 188, 195, 217, 238, 245, 274, 298, 319, 344, 371, 379, 414, 432, 511, 518, 544, 607, 662, 688, 697, 717, 737, 749, 755, 775, 839, 845, 864, 875, 959, 969, 999, 1230, 1282, 1307, 1320, 1339, 1401, 1414, 1462, 1477, 1596, 1623, 1655, 1692, 3028, 3116, 3230, 3490, 3604, 3742], "highest_polar_longitudinal_frequency_cm-1": 3749}, "structure": {"cell": {"a": 7.233, "b": 8.001, "c": 8.282, "alpha": 85.65, "beta": 79.15, "gamma": 78.51}, "sites": [["K", "2i", 0.0307, 0.2472, 0.4701], ["Mn", "1a", 0, 0, 0], ["C", "2i", 0.1901, 0.5818, 0.0248], ["C", "2i", 0.2874, 0.6847, 0.9], ["C", "2i", 0.4127, 0.5522, 0.8051], ["O", "2i", -0.0036, 0.2081, 0.8141], ["O", "2i", 0.0036, 0.4724, 0.7361], ["O", "2i", 0.1507, 0.1215, 0.1432], ["O", "2i", 0.2416, 0.9398, 0.5316], ["O", "2i", 0.2648, 0.8462, 0.8814], ["O", "2i", 0.3407, 0.5625, 0.3922], ["O", "2i", 0.412, 0.2859, 0.3716], ["O", "2i", 0.4658, 0.934, 0.2252], ["N", "2i", 0.0586, 0.6333, 0.1619], ["N", "2i", 0.2544, 0.412, 0.0002], ["N", "2i", 0.3873, 0.3953, 0.8686], ["N", "2i", 0.4399, 0.4321, 0.3273], ["H", "2i", 0.1889, 0.231, 0.0965], ["H", "2i", 0.27, 0.0454, 0.1669], ["H", "2i", 0.3034, 0.9021, 0.6252], ["H", "2i", 0.3446, 0.9262, 0.4356], ["H", "2i", 0.4371, -0.0039, 0.81], ["H", "2i", 0.5204, 0.8151, 0.1926]], "relaxed_in": "r²SCAN+U+rVV10 (U = 1.7 eV on Mn)", "starting_structure": "a measured one from the Crystallography Open Database"}, "ground_state": {"method": "r²SCAN+U+rVV10", "program": "dft", "energy_above_hull_meV_per_atom": 414, "magnetic_order": "ferromagnetic", "kind_of_order_is_decided_in_this_method": false}, "notes_on_the_results": {"notes": ["Of the 2.47 that the ions add to the mean permittivity, 0.28 comes from the vibration at 235 cm⁻¹ (kinetic energy 45% O and 34% Mn), 0.25 from that at 68 cm⁻¹ (51% O, 18% N, 15% K and 11% Mn) and 0.20 from that at 76 cm⁻¹ (42% O, 26% N and 14% K). The polar vibrations' mean frequency, weighted by what each adds and taken over inverse squares, is 124 cm⁻¹.", "The lowest optical vibration's kinetic energy is 50% O, 31% N and 14% C, and the highest one's 94% H.", "Where the gap without exact exchange is narrow or closed, as it is here, HSE06's electronic permittivity can be far off.", "The structure's symmetry forbids piezoelectricity.", "For comparison, the crystal was relaxed again and calculated wholly in PBEsol, with a U of 3.9 eV on Mn, without dispersion forces. Its volume there is 4.6% larger. Its gap on the k-mesh is then 1.48 eV. That gives a mean electronic permittivity of 2.86 and a static one of 5.65, with the lowest vibration at 46 cm⁻¹. That relaxation, and any run in PBEsol with phonons or Berry phases, count in this record's times, but not in its values.", "The remaining notes are on the crystal's structure and ground state.", "The magnetic order is undecided, since the lowest states are too close to rank with confidence. The spins lie 7.2 Å or more apart and hardly couple, so they would be paramagnetic at all but the lowest temperatures.", "The gap depends on the order: in r²SCAN+U+rVV10 and on the same k-points, another state, with opposed spins and no net moment, has a gap that is 0.07 eV wider."]}, "run_times": {"this_property": ["r²SCAN+U+rVV10 finite-difference Γ-point phonons with their ground state, 2 runs (45 atoms, spin-polarised): 35 min (60 k-points) and 1.9 h (210 k-points) on 16 vCPUs (AMD EPYC).", "r²SCAN+U+rVV10 single point with Berry-phase polarisation, 136 runs (45 atoms, 5×5×5 k-mesh, spin-polarised): 42 s to 4.9 min each on 16 vCPUs, summing to 2.7 h.", "HSE06 single point (45 atoms, 3×3×3 k-mesh, spin-polarised): 47 s on 16 vCPUs (AMD EPYC).", "HSE06 DFPT permittivity and Born charges with their ground state (45 atoms, 3×3×3 k-mesh, further k-points of its own for the field's response, spin-polarised): 9.7 min on 32 vCPUs (AMD EPYC).", "PBEsol+U single point (45 atoms, 24 k-points, spin-polarised): 7 s on 16 vCPUs (AMD EPYC).", "PBEsol+U relaxation, 2 runs (45 atoms, spin-polarised): 26 s (24 k-points, 13 steps) and 1.9 min (80 k-points, 2 steps) on 16 vCPUs.", "PBEsol+U single point with band energies, 2 runs (45 atoms, 80 k-points, spin-polarised): 44 s (bands at 90 k-points) and 71 s (bands at 37 k-points) on 16 vCPUs.", "PBEsol+U DFPT Γ-point phonons, permittivity and Born charges with their ground state (45 atoms, 48 k-points, further k-points of its own for the field's response, spin-polarised): 8.1 min on 16 vCPUs (AMD EPYC).", "Together these used 93 vCPU-hours."]}}